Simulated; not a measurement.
{"formula": "BaLa2In2Se7", "space_group": "Pbam", "property": "relaxed structure and ground state", "method": {"name": "r²SCANh", "program": "dft", "in_general": "The crystal is relaxed with density functional theory in a plane-wave PAW code, using r²SCANh, a hybrid of r²SCAN with a tenth of exact exchange, with spin. DFT starts from a learned potential's guess (PET-MAD or PET-OMat) where that lies near the starting structure, and from the starting structure too where the guess goes far. A few collinear magnetic orders are tried wherever a moment survives, and the relaxation keeps the starting symmetry unless such an order lowers it. All this is at 0 K, for perfectly ordered crystals, without zero-point energy, spin–orbit coupling, a Hubbard U or long-range dispersion forces. Here r²SCAN relaxes each crystal first and searches its magnetic orders. r²SCANh then relaxes it again on a coarser k-mesh, and its energy is corrected to the usual mesh by the change that r²SCAN shows between the two. That leaves an error of about 2 meV per atom in an insulator, and up to 20 in a metal. Where both functionals give a crystal no moments and a gap of over 0.15 eV, and r²SCAN shows that the coarser mesh displaces its structure, that is corrected in the same way."}, "values": {"volume_Å3_per_atom": 28.02, "density_g_per_cm3": 5.92, "formation_energy_eV_per_atom": -1.77, "band_gap_eV": 1.74, "least_direct_gap_eV": 1.74, "magnetic_order": "none"}, "structure": {"cell": {"a": 12.212, "b": 13.055, "c": 4.217}, "sites": [["Ba", "2a", 0, 0, 0], ["La", "4g", 0.118, 0.3571, 0], ["In", "4h", 0.2142, 0.6212, 0.5], ["Se", "2d", 0, 0.5, 0.5], ["Se", "4g", 0.142, 0.7153, 0], ["Se", "4h", 0.0811, 0.1947, 0.5], ["Se", "4h", 0.212, 0.9361, 0.5]], "relaxed_in": "r²SCANh", "starting_structure": "a calculated one from the Open Quantum Materials Database", "before_relaxation": {"space_group": "Pbam", "cell": {"a": 12.231, "b": 13.044, "c": 4.237}, "sites": [["Ba", "2a", 0, 0, 0], ["La", "4g", 0.117, 0.3579, 0], ["In", "4h", 0.215, 0.6214, 0.5], ["Se", "2d", 0, 0.5, 0.5], ["Se", "4g", 0.1415, 0.7184, 0], ["Se", "4h", 0.0779, 0.1959, 0.5], ["Se", "4h", 0.2113, 0.9338, 0.5]]}}, "notes_on_the_results": {"notes": ["Relaxed BaLa₂In₂Se₇: space group Pbam, 24 atoms in the primitive cell, 28.02 Å³ per atom, 5.92 g/cm³", "Neighbours: Ba has 10 Se (4 at 3.44, 4 at 3.45 and 2 at 4.10 Å). La has 8 Se at 3.02 to 3.47 Å. In has 5 Se (4 at 2.58 to 2.68 and 1 at 3.06 Å). Se1 has 2 In at 3.06 Å and 4 La at 3.16 Å. Se2 has 2 In at 2.59 Å (109° apart), 2 La at 3.31 and 3.47 Å and 1 Ba at 4.10 Å. Se3 and Se4 have 1 In at 2.58 to 2.68 Å, 2 La at 3.02 to 3.13 Å and 2 Ba at 3.44 to 3.45 Å.", "Formation energy: −1.770 eV per atom, from bcc Ba (space group Im-3m), double hcp La (space group P6_3/mmc), tetragonal In (space group I4/mmm) and trigonal Se (space group P3_121).", "Magnetism: no moments.", "r²SCAN had relaxed the crystal to 28.11 Å³ per atom.", "Band gap (r²SCANh): 1.74 eV, direct, at Γ. On this structure r²SCAN's gap is 1.25 eV, and direct."]}, "run_times": {"this_calculation": ["The learned potential PET-MAD, first guess at the structure, which DFT may not use (24 atoms): 11 s on 4 vCPUs (AMD EPYC).", "r²SCAN single point, 2 runs (24 atoms): 28 s (12 k-points) and 30 s (20 k-points, spin-polarised) on 4 vCPUs.", "r²SCAN single point, 2 runs (24 atoms): 12 s (81 k-points) and 20 s (96 k-points) on 16 vCPUs (AMD EPYC).", "r²SCAN relaxation (24 atoms, 20 k-points, 6 steps): 27 s on 16 vCPUs (AMD EPYC).", "r²SCANh relaxation (24 atoms, 12 k-points, 5 steps): 1.7 min on 32 vCPUs (Intel Xeon).", "r²SCAN single point with band energies (24 atoms, 20 k-points, bands at 54 k-points): 28 s on 16 vCPUs (AMD EPYC).", "r²SCAN single point with band energies (24 atoms, 20 k-points, bands at 4 k-points): 27 s on 4 vCPUs (Intel Xeon).", "r²SCANh single point with band energies (24 atoms, 24 k-points, bands at 1 k-point): 83 s on 32 vCPUs (AMD EPYC).", "Together these used 2.1 vCPU-hours."]}}